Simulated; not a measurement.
{"formula": "KTlMo2O8", "space_group": "P-3m1", "property": "spin–orbit splittings at the band edges", "method": {"name": "r²SCAN with spin–orbit coupling", "program": "dft", "known_error": "In our tests on 11 semiconductors with no atom heavier than tellurium, r²SCAN's split-off energies were typically 5% under the measured ones (in Carrier and Wei, arXiv:cond-mat/0403409), while its gaps are usually too narrow, and its spin splittings have had only one test against measurement (Sakano et al., arXiv:1205.3005)."}, "notes": ["The bands, and so the gap, were made self-consistent with spin–orbit coupling, with no atom moved.", "The crystal has an inversion, which with time reversal keeps every level twofold, so no band's spins are split.", "The remaining notes are on the crystal's structure and ground state.", "In a wide-gap oxide of Ti, V, Nb, Ta, Mo or W, the gap in r²SCAN is typically 0 to 15% below the measured edge of absorption, by our tests."], "caution": "The crystal's structure or ground state is in some doubt; see the notes after the results.", "structure": {"cell": {"a": 5.906, "c": 7.318}, "sites": [["K", "1a", 0, 0, 0], ["Tl", "1b", 0, 0, 0.5], ["Mo", "2d", "1/3", "2/3", 0.2335], ["O", "2d", "1/3", "2/3", -0.0012], ["O", "6i", 0.1679, 0.8321, 0.309]], "relaxed_in": "r²SCAN", "starting_structure": "a calculated one from the Alexandria database"}, "values": {"r²SCAN_gap_without_the_coupling_eV": 3.63, "r²SCAN_gap_with_the_coupling_eV": 3.65, "valence_top_at": "M", "conduction_bottom_at": "L", "valence_spin_splitting_meV": 0, "valence_spin_splitting_coefficient_α_eV_Å": 0, "conduction_spin_splitting_meV": 0, "conduction_spin_splitting_coefficient_α_eV_Å": 0}, "ground_state": {"method": "r²SCAN", "program": "dft", "energy_above_hull_meV_per_atom": 22, "magnetic_order": "none"}, "notes_on_the_results": {"notes": ["Without the coupling, neither edge is a threefold level that lies clear of the other bands, so no split-off energy is given.", "The remaining notes are on the crystal's structure and ground state.", "Another structure of this formula, one built by analogy with a form of KLaMo₂O₈, in space group C2/c, lies 22 meV per atom below the crystal."]}, "run_times": {"this_property": ["r²SCAN+SOC single point with band energies (12 atoms, 4×4×4 k-mesh, with a search for the band edges over many further k-points): 15 s on 16 vCPUs (Intel Xeon)."]}}